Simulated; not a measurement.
{"formula": "BaMgAuGa2", "space_group": "Imm2", "property": "plasma frequency and Fermi velocity", "method": {"name": "r²SCAN", "program": "The DFT code and BoltzTraP2 26.3.1", "known_error": "In our tests on 28 metals, its plasma frequencies missed the measured ones by 13% in the median and were mostly too high, most of all in the magnets Fe and FeSn, at 1.7 and 2.6 times the measured."}, "notes": ["BoltzTraP2 interpolated the bands from 308 irreducible k-points. The sums over the Fermi surface are at 300 K, without spin–orbit coupling. The plasma frequency is Drude's, unscreened. All electrons are taken to have one mean free path λ, which isn't calculated. Correlations that make electrons heavier are left out."], "values": {"plasma_frequency_eV": 4.35, "rms_fermi_velocity_1e5_m_per_s": 6.07, "resistivity_times_mean_free_path_1e-16_ohm_m2": 17.4, "lowest_plasma_frequency_eV": 4.12, "highest_plasma_frequency_eV": 4.59, "resistivity_times_mean_free_path_along_best_axis_1e-16_ohm_m2": 15.7, "resistivity_times_mean_free_path_along_worst_axis_1e-16_ohm_m2": 19.4}, "structure": {"cell": {"a": 4.446, "b": 4.626, "c": 11.5}, "sites": [["Ba", "2a", 0, 0, 0], ["Mg", "2b", 0, 0.5, 0.2519], ["Au", "2a", 0, 0, 0.6177], ["Ga", "2a", 0, 0, 0.3828], ["Ga", "2b", 0, 0.5, 0.7517]], "relaxed_in": "r²SCAN", "starting_structure": "a calculated one from the Alexandria database"}, "ground_state": {"method": "r²SCAN", "program": "dft", "energy_above_hull_meV_per_atom": 30, "magnetic_order": "none"}, "notes_on_the_results": {"notes": ["The plasma frequency is 4.59 eV along c, 4.32 along b and 4.12 along a, with a root mean square of 4.35. On their own k-mesh, these sums have 0.46 states per eV and atom at the Fermi level.", "The resistivity times λ is 15.7 × 10⁻¹⁶ Ω m² along a, 17.4 along b and 19.4 along c, with a harmonic mean of 17.4."]}, "run_times": {"this_property": ["r²SCAN single point with band energies, 3 runs (5 atoms, 432 k-points): from 26 s (bands at 132 k-points) to 44 s (bands at 308 k-points) on 4 vCPUs (AMD EPYC), summing to 1.8 min.", "BoltzTraP2, band interpolation and Boltzmann transport, 2 runs (5 atoms, 3 bands): 7 s (308 irreducible k-points) and 8 s (132 irreducible k-points) on 4 vCPUs (Intel Xeon).", "Together these used 8.0 vCPU-minutes."]}}